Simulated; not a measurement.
{"material": "CoAl(110) on Nb-ended NbB₂(0001) (aluminium diboride structure)", "family": "metal films on borides", "design": {"metal": "CoAl(110)", "substrate": "NbB2(0001):Nb"}, "interface": "CoAl(110) on Nb-ended NbB₂(0001) (aluminium diboride structure)", "metal_structure": "caesium chloride", "model": "A clean film on a clean face, at 0 K. It is strained to a common cell with at least six of its atoms to a layer, and never to a smaller one or a multiple of that, even where the two lattices match, so it usually meets the face at many different sites. The work of adhesion is the work to part them, or twice the metal's surface energy if that is less. The contact angle follows from it by the Young–Dupré equation.", "method": "r²SCAN+rVV10 with PAW at 450 eV, in the DFT code. The learned potential PET-MAD searched for the face's reconstruction and the film's placing, and DFT relaxed the lowest that it found, with the ceramic's lower half held and the film's outer layers rigid. There is no dipole correction. Each material's crystal and surface energy, and an insulator's band edges, were calculated once beforehand, and aren't among this design's timed runs.", "check_against_measurements": {"summary": "The work of adhesion was compared with published wetting, mostly read at second hand (Samsonov 1973, Passerone 2006 and 2007, and others). Nearly all is of liquid drops, whose works were divided by 0.78, the median ratio of the liquids' measured tensions to the calculated surface energies. On 18 pairs, changes were 1.21 J/m² off, against 1.36 for predicting none. All 18 were calculated to wet fully, though 13 were measured at over 90°, perhaps on oxidised faces. Each value is then twice the metal's surface energy, whatever the substrate. With one disputed pair, Cu on TiB₂, the method is no better than predicting no change. The height is unchecked. Those pairs are all on TiB₂, ZrB₂ and HfB₂, so the other borides are unchecked, as are films of Sb, Bi and compounds.", "properties": {"work of adhesion": {"bar": "missed, with an error in a change of 1.21 J/m² where at most 0.45 was allowed, and 55% of signs right where 80% were needed", "least_change_taken_as_resolved": "1.3 J/m²"}}}, "warnings": ["The film is perfectly ordered, and none of its elements is let gather at a face. Its contact angle is only formal."], "work_of_adhesion_J_per_m2": 4.95, "work_to_part_J_per_m2": 4.95, "work_to_part_before_sides_relax_J_per_m2": 5.35, "work_to_part_by_PET_MAD_J_per_m2": 4.41, "contact_angle_degrees": 32, "metal_surface_energy_J_per_m2": 2.67, "ceramic_surface_energy_mean_of_both_faces_J_per_m2": 3.32, "first_layer_above_highest_ceramic_atom_angstrom": 2.13, "first_layer_to_nearest_ceramic_atom": {"Al–B": {"least_angstrom": 3.92, "mean_angstrom": 3.94}, "Al–Nb": {"least_angstrom": 2.74, "mean_angstrom": 2.77}, "Co–B": {"least_angstrom": 3.92, "mean_angstrom": 4.06}, "Co–Nb": {"least_angstrom": 2.31, "mean_angstrom": 2.45}}, "in_the_top_angstrom_of_a_cell_of_the_bare_face": "1 Nb", "area_angstrom2": 66.6, "film_principal_strains": [0.0371, -0.0473], "angle_as_laid_between_film_shortest_in_plane_bond_and_face_shortest_repeat_degrees": 27.0, "k_mesh": [5, 2, 1], "crystals": ["CoAl is indexed in Pm-3m, with a = 2.818 Å, as DFT relaxed it. It started from the Materials Project's entry mp-284, which PET-MAD relaxed first."], "structure_relaxed_by_PET_MAD": {"cell_angstrom": [[-0.0, 5.369, 0.0], [-12.399, 0.0, 0.0], [0.0, 0.0, 27.574]], "elements": ["B", "B", "B", "B", "B", "B", "B", "B", "B", "B", "B", "B", "B", "B", "B", "B", "Nb", "Nb", "Nb", "Nb", "Nb", "Nb", "Nb", "Nb", "B", "B", "B", "B", "B", "B", "B", "B", "B", "B", "B", "B", "B", "B", "B", "B", "Nb", "Nb", "Nb", "Nb", "Nb", "Nb", "Nb", "Nb", "B", "B", "B", "B", "B", "B", "B", "B", "B", "B", "B", "B", "B", "B", "B", "B", "Nb", "Nb", "Nb", "Nb", "Nb", "Nb", "Nb", "Nb", "Al", "Al", "Al", "Al", "Al", "Al", "Co", "Co", "Co", "Co", "Co", "Co", "Al", "Al", "Al", "Al", "Al", "Al", "Co", "Co", "Co", "Co", "Co", "Co", "Al", "Al", "Al", "Al", "Al", "Al", "Co", "Co", "Co", "Co", "Co", "Co", "Al", "Al", "Al", "Al", "Al", "Al", "Co", "Co", "Co", "Co", "Co", "Co"], "positions_angstrom": [[-9.299, 1.789, 5.5], [-10.849, 4.474, 5.5], [-6.2, 1.789, 5.5], [-7.75, 4.474, 5.5], [-3.1, 1.789, 5.5], [-4.65, 4.474, 5.5], [-0.0, 1.789, 5.5], [-1.55, 4.474, 5.5], [-7.749, 0.894, 5.5], [-9.299, 3.579, 5.5], [-4.65, 0.894, 5.5], [-6.199, 3.579, 5.5], [-1.55, 0.894, 5.5], [-3.1, 3.579, 5.5], [-10.849, 0.894, 5.5], [0.0, 3.579, 5.5], [-9.299, 5.368, 7.157], [-10.849, 2.684, 7.157], [-6.199, 5.368, 7.157], [-7.749, 2.684, 7.157], [-3.1, 5.368, 7.157], [-4.65, 2.684, 7.157], [-0.0, 5.368, 7.157], [-1.55, 2.684, 7.157], [-9.299, 1.79, 8.788], [-10.849, 4.474, 8.788], [-6.199, 1.79, 8.788], [-7.749, 4.474, 8.788], [-3.1, 1.79, 8.788], [-4.65, 4.474, 8.788], [0.0, 1.79, 8.788], [-1.55, 4.474, 8.788], [-7.749, 0.895, 8.788], [-9.299, 3.579, 8.788], [-4.65, 0.895, 8.788], [-6.199, 3.579, 8.788], [-1.55, 0.895, 8.788], [-3.1, 3.579, 8.788], [-10.849, 0.895, 8.788], [0.0, 3.579, 8.788], [-9.302, 0.002, 10.464], [-10.85, 2.687, 10.472], [-6.198, 0.002, 10.461], [-7.749, 2.686, 10.45], [-3.095, 0.002, 10.464], [-4.648, 2.686, 10.45], [0.001, 0.002, 10.446], [-1.546, 2.687, 10.472], [-9.29, 1.795, 12.156], [-10.859, 4.484, 12.159], [-6.199, 1.795, 12.125], [-7.755, 4.47, 12.141], [-3.109, 1.796, 12.158], [-4.644, 4.469, 12.14], [-0.0, 1.777, 12.16], [-1.54, 4.483, 12.159], [-7.756, 0.903, 12.14], [-9.289, 3.578, 12.156], [-4.643, 0.903, 12.139], [-6.199, 3.578, 12.128], [-1.539, 0.891, 12.161], [-3.109, 3.578, 12.157], [-10.859, 0.891, 12.161], [-12.399, 3.596, 12.158], [-9.291, 5.371, 13.707], [-10.85, 2.69, 13.678], [-6.198, 5.375, 13.644], [-7.697, 2.686, 13.761], [-3.107, 5.37, 13.706], [-4.698, 2.684, 13.766], [0.003, 5.37, 13.889], [-1.544, 2.691, 13.679], [-6.208, 6.771, 16.015], [-2.045, 6.704, 16.047], [-10.374, 6.702, 16.046], [-6.207, 4.008, 16.018], [-2.039, 4.077, 16.045], [-10.38, 4.078, 16.042], [-8.231, 5.392, 15.944], [-4.182, 5.394, 15.937], [-0.01, 5.392, 16.248], [-8.388, 8.078, 16.044], [-4.03, 8.079, 16.056], [-0.009, 8.074, 15.942], [-8.274, 6.724, 18.043], [-4.144, 6.723, 18.045], [-0.009, 6.771, 18.101], [-8.275, 4.062, 18.043], [-4.143, 4.064, 18.046], [-0.009, 4.013, 18.099], [-6.209, 5.392, 18.078], [-2.076, 5.392, 18.098], [-10.34, 5.392, 18.096], [-6.208, 8.077, 18.07], [-2.08, 8.077, 18.097], [-10.337, 8.077, 18.096], [-6.208, 6.734, 20.081], [-2.075, 6.734, 20.081], [-10.341, 6.734, 20.081], [-6.208, 4.05, 20.081], [-2.075, 4.05, 20.081], [-10.341, 4.05, 20.081], [-8.274, 5.392, 20.081], [-4.142, 5.392, 20.081], [-0.008, 5.392, 20.081], [-8.274, 8.077, 20.081], [-4.142, 8.077, 20.081], [-0.008, 8.077, 20.081], [-8.274, 6.734, 22.074], [-4.142, 6.734, 22.074], [-0.008, 6.734, 22.074], [-8.274, 4.05, 22.074], [-4.142, 4.05, 22.074], [-0.008, 4.05, 22.074], [-6.208, 5.392, 22.074], [-2.075, 5.392, 22.074], [-10.341, 5.392, 22.074], [-6.208, 8.077, 22.074], [-2.075, 8.077, 22.074], [-10.341, 8.077, 22.074]]}, "structure_relaxed_by_DFT": {"cell_angstrom": [[-0.0, 5.369, 0.0], [-12.399, 0.0, 0.0], [0.0, 0.0, 27.574]], "elements": ["B", "B", "B", "B", "B", "B", "B", "B", "B", "B", "B", "B", "B", "B", "B", "B", "Nb", "Nb", "Nb", "Nb", "Nb", "Nb", "Nb", "Nb", "B", "B", "B", "B", "B", "B", "B", "B", "B", "B", "B", "B", "B", "B", "B", "B", "Nb", "Nb", "Nb", "Nb", "Nb", "Nb", "Nb", "Nb", "B", "B", "B", "B", "B", "B", "B", "B", "B", "B", "B", "B", "B", "B", "B", "B", "Nb", "Nb", "Nb", "Nb", "Nb", "Nb", "Nb", "Nb", "Al", "Al", "Al", "Al", "Al", "Al", "Co", "Co", "Co", "Co", "Co", "Co", "Al", "Al", "Al", "Al", "Al", "Al", "Co", "Co", "Co", "Co", "Co", "Co", "Al", "Al", "Al", "Al", "Al", "Al", "Co", "Co", "Co", "Co", "Co", "Co", "Al", "Al", "Al", "Al", "Al", "Al", "Co", "Co", "Co", "Co", "Co", "Co"], "positions_angstrom": [[-9.299, 1.789, 5.5], [-10.849, 4.474, 5.5], [-6.2, 1.789, 5.5], [-7.75, 4.474, 5.5], [-3.1, 1.789, 5.5], [-4.65, 4.474, 5.5], [-0.0, 1.789, 5.5], [-1.55, 4.474, 5.5], [-7.749, 0.894, 5.5], [-9.299, 3.579, 5.5], [-4.65, 0.894, 5.5], [-6.199, 3.579, 5.5], [-1.55, 0.894, 5.5], [-3.1, 3.579, 5.5], [-10.849, 0.894, 5.5], [0.0, 3.579, 5.5], [-9.299, 5.368, 7.157], [-10.849, 2.684, 7.157], [-6.199, 5.368, 7.157], [-7.749, 2.684, 7.157], [-3.1, 5.368, 7.157], [-4.65, 2.684, 7.157], [0.0, 5.368, 7.157], [-1.55, 2.684, 7.157], [-9.299, 1.79, 8.788], [-10.849, 4.474, 8.788], [-6.199, 1.79, 8.788], [-7.749, 4.474, 8.788], [-3.1, 1.79, 8.788], [-4.65, 4.474, 8.788], [0.0, 1.79, 8.788], [-1.55, 4.474, 8.788], [-7.749, 0.895, 8.788], [-9.299, 3.579, 8.788], [-4.65, 0.895, 8.788], [-6.199, 3.579, 8.788], [-1.55, 0.895, 8.788], [-3.1, 3.579, 8.788], [-10.849, 0.895, 8.788], [0.0, 3.579, 8.788], [-9.3, 0.0, 10.426], [-10.852, 2.685, 10.441], [-6.2, 0.0, 10.438], [-7.748, 2.685, 10.423], [-3.1, 0.0, 10.427], [-4.651, 2.685, 10.423], [-0.0, 0.001, 10.432], [-1.548, 2.685, 10.44], [-9.294, 1.792, 12.121], [-10.855, 4.482, 12.117], [-6.2, 1.798, 12.086], [-7.757, 4.469, 12.109], [-3.105, 1.792, 12.122], [-4.642, 4.469, 12.11], [-0.0, 1.782, 12.124], [-1.545, 4.482, 12.118], [-7.757, 0.904, 12.108], [-9.294, 3.581, 12.12], [-4.642, 0.904, 12.109], [-6.2, 3.575, 12.088], [-1.544, 0.891, 12.12], [-3.105, 3.581, 12.121], [-10.855, 0.891, 12.118], [-12.399, 3.591, 12.122], [-9.297, 5.371, 13.691], [-10.852, 2.689, 13.639], [-6.2, 5.374, 13.608], [-7.696, 2.686, 13.756], [-3.104, 5.372, 13.69], [-4.705, 2.686, 13.759], [0.002, 5.37, 13.867], [-1.547, 2.689, 13.641], [-6.206, 6.762, 15.988], [-2.04, 6.704, 16.013], [-10.374, 6.703, 16.012], [-6.206, 4.007, 15.989], [-2.034, 4.066, 16.012], [-10.38, 4.067, 16.011], [-8.241, 5.387, 15.912], [-4.17, 5.387, 15.913], [-0.009, 5.39, 16.172], [-8.375, 8.074, 16.007], [-4.037, 8.074, 16.011], [-0.007, 8.068, 15.937], [-8.273, 6.722, 18.007], [-4.141, 6.721, 18.008], [-0.008, 6.757, 18.056], [-8.273, 4.055, 18.008], [-4.141, 4.055, 18.009], [-0.008, 4.019, 18.054], [-6.207, 5.388, 18.027], [-2.084, 5.388, 18.046], [-10.331, 5.388, 18.046], [-6.207, 8.072, 18.018], [-2.07, 8.072, 18.043], [-10.344, 8.072, 18.043], [-6.207, 6.731, 20.039], [-2.074, 6.731, 20.039], [-10.34, 6.731, 20.039], [-6.207, 4.046, 20.039], [-2.074, 4.046, 20.039], [-10.34, 4.046, 20.039], [-8.274, 5.389, 20.039], [-4.141, 5.389, 20.039], [-0.008, 5.389, 20.039], [-8.274, 8.073, 20.039], [-4.141, 8.073, 20.039], [-0.008, 8.073, 20.039], [-8.274, 6.731, 22.031], [-4.141, 6.731, 22.031], [-0.008, 6.731, 22.031], [-8.274, 4.046, 22.031], [-4.141, 4.046, 22.031], [-0.008, 4.046, 22.031], [-6.207, 5.389, 22.031], [-2.074, 5.389, 22.031], [-10.34, 5.389, 22.031], [-6.207, 8.073, 22.031], [-2.074, 8.073, 22.031], [-10.34, 8.073, 22.031]]}, "notes_on_the_results": {"warnings": ["The ceramic's highest atom, from which the height is taken, is one Nb that stands 0.24 Å higher than the top of the bare face. It needn't have risen alone."]}, "run_times": ["search of a film's placings with PET-MAD (120 atoms): 71 s on 16 vCPUs (AMD EPYC).", "r²SCAN+rVV10 relaxation of a slab, 5 runs (48 to 120 atoms): 38 to 182 s each on 16 vCPUs (AMD EPYC)."]}